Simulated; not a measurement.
{"reaction": "YCl2(NMe2) → YCl2 + NMe2", "what": "Loss of NMe2 from dichloro(dimethylamido)yttrium as a radical, in the gas", "ligands": {"NMe2": "dimethylamido"}, "about": "Each species is calculated as one uncharged molecule in vacuum, in its lowest form found, whatever its form in a real solid, liquid or vapour. Molecules are chosen to fill series, and some have never been made.", "series": ["Loss of NMe2 from MCl2(NMe2) as a radical, in the gas", "Loss of X from YCl2X as a radical, in the gas", "Loss of NMe2 from Y(NMe2)Z2 as a radical, in the gas"], "method": {"program": "The DFT code, in Gaussian basis sets, with all electrons and scalar relativity (X2C).", "structures": "Shapes, conformers and spins were searched with the learned potential OrbMol-v2. The lowest few of each spin were then relaxed in PBE0-D3(BJ), which also gave the harmonic vibrations. That used x2c-TZVPPall on C and H, and the energies' basis on other atoms.", "energies": "Single points on those structures, each with a search for lower electronic states, in x2c-TZVPPall (quadruple zeta from K on) with added diffuse functions, and with no counterpoise correction. Open shells are unrestricted, and so is a singlet where that lowers it. Each species has the spin that is lowest in ωB97M-V, which is the main method. ωB97M(2) is a double hybrid. Its second-order term can fail badly for a partly filled d shell, above all in the first row.", "CCSD(T)": "On restricted Hartree–Fock orbitals, in x2c-TZVPPall, plus MP2's change on going to x2c-QZVPPall with added diffuse functions. Hf to Hg instead have cc-pwCVTZ-PP and cc-pwCVQZ-PP, with core potentials. The valence is correlated, with any shells just under it, and the rest is frozen. It isn't extrapolated to a complete basis.", "thermal_terms": "An ideal gas at 1 bar, of rigid rotors with PBE0-D3(BJ)'s unscaled harmonic vibrations. The entropy of modes under about 100 cm⁻¹ is damped by Grimme's formula. Only one conformer counts, so entropies and free energies of floppy molecules are rough. All the methods share these terms, and the spin–orbit shift.", "charges_and_bond_orders": "Intrinsic charges and spin populations come from the DFT code's own form of intrinsic atomic orbitals, and bond orders are Wiberg–Mayer indices in similar orbitals.", "spin_orbit_coupling": "Its shift is that of self-consistent two-component PBE0, in a triple-zeta basis with spin–orbit core potentials on heavy atoms. A light degenerate radical has its first-order lowering instead, and a free F, Cl or Br atom has its hydride's shift plus that lowering (an atom's from the DFT code's built-in PBE atom)."}, "check_against_measurements": "This reaction counts as unchecked, as the check had too few cases like it. On 30 measured transition metals' bond enthalpies (nearly all to F, Cl or methyl, and none of them to Zr or Hf), ωB97M-V is off by a mean of 18 kJ/mol (4.8%), and passes the marks that were set beforehand.", "check_of_the_search": "Of 139 random reactions that were searched again, with 2.5 times the effort and other random starts, 0 of 263 species and 2 of 32 saddles came out over 4 kJ/mol lower. The largest fall in a barrier was 41 kJ/mol (13%). The reaction enthalpies moved by a mean of 0.1 kJ/mol (0.04%). That leaves out 1 whose repeat hadn't ended.", "products_less_reactants": {"enthalpy_at_298_K_kJ_per_mol": {"ωB97M-V": 369.8, "PBE0-D3(BJ)": 355.7, "r²SCAN-D4": 348.9, "ωB97M(2)": 365.6, "CCSD(T)": 374.0}, "agreement": "The 5 values agree on its sign. They span 25 kJ/mol, or 7% of ωB97M-V's.", "its_parts_kJ_per_mol": {"ωB97M-V electronic energy": 379.7, "spin–orbit shift": 0.0, "PBE0-D3(BJ) zero-point energy": -10.5, "heating to 298 K": 0.6}, "PBE0-D3(BJ)_entropy_at_298_K_J_per_mol_K": 179, "ωB97M-V_Gibbs_energy_at_1_bar_kJ_per_mol": {"298 K": 317, "500 K": 279, "700 K": 241}, "D3(BJ)_dispersion's_part_of_PBE0's_value_kJ_per_mol": 8.9}, "the_broken_bond_in_PBE0-D3(BJ)": {"ligand": "NMe2", "distances_Å": {"Y–N": 2.09}, "bond_order": 1.02, "relaxed_force_constant_N_per_m": 270, "ligand's_intrinsic_charge_e": -0.33, "ligand's_Bader_charge_e": -0.61, "electronic_energy_to_part_the_unrelaxed_fragments_kJ_per_mol": 369, "their_relaxation_afterwards_kJ_per_mol": {"the rest": -3, "the ligand": -2}}, "ceilings_on_the_rate": {"method": "A rough ceiling, as no path was searched: the equilibrium constant, times the rate at which the two products would rejoin if every collision of hard spheres 5 Å across did so, and at most kT/h. A barrier to rejoining, a change of spin or the need to line up makes the real rate lower, perhaps by powers of ten. It's the forward rate alone, in the high-pressure limit, so a small molecule at a reactor's pressure can be far slower, and a surface far faster. The rates aren't checked against measurements, and an error of 10 kJ/mol changes one 8-fold at 300 °C. The methods share their entropies, whose error can be tenfold too, and isn't in the spread.", "200 °C": {"log10_of_the_rate_per_s": {"ωB97M-V": -21.5, "PBE0-D3(BJ)": -19.9, "r²SCAN-D4": -19.2, "ωB97M(2)": -21.0, "CCSD(T)": -22.0}, "spread_across_methods_in_powers_of_ten": 2.8, "in_ωB97M-V": {"set_by": "the products' parting", "ΔH_kJ_per_mol": 368, "log10_of_the_prefactor_of_exp(−ΔH/RT)_per_s": 19.1}}, "300 °C": {"log10_of_the_rate_per_s": {"ωB97M-V": -14.4, "PBE0-D3(BJ)": -13.1, "r²SCAN-D4": -12.5, "ωB97M(2)": -14.0, "CCSD(T)": -14.7}, "spread_across_methods_in_powers_of_ten": 2.3, "in_ωB97M-V": {"set_by": "the products' parting", "ΔH_kJ_per_mol": 367, "log10_of_the_prefactor_of_exp(−ΔH/RT)_per_s": 19.1}}, "400 °C": {"log10_of_the_rate_per_s": {"ωB97M-V": -9.4, "PBE0-D3(BJ)": -8.3, "r²SCAN-D4": -7.7, "ωB97M(2)": -9.0, "CCSD(T)": -9.7}, "spread_across_methods_in_powers_of_ten": 1.9, "in_ωB97M-V": {"set_by": "the products' parting", "ΔH_kJ_per_mol": 365, "log10_of_the_prefactor_of_exp(−ΔH/RT)_per_s": 19.0}}}, "species": [{"species": "YCl2(NMe2)", "name": "dichloro(dimethylamido)yttrium", "formula": "C2H6Cl2NY", "spin": "singlet", "starts_relaxed": {"by the learned potential": 24, "by DFT, until clearly higher": 1}, "in_PBE0-D3(BJ)": {"bonds_to_the_centre": [{"ligand": "Cl", "count": 2, "distances_Å": {"Y–Cl": 2.469}, "bond_order": 0.88, "relaxed_force_constant_N_per_m": 170, "ligand's_intrinsic_charge_e": -0.48}, {"ligand": "NMe2", "count": 1, "distances_Å": {"Y–N": 2.09}, "bond_order": 1.02, "relaxed_force_constant_N_per_m": 270, "ligand's_intrinsic_charge_e": -0.33}], "angles_degrees": {"Cl–Y–Cl": [128], "Cl–Y–N": [116]}, "centre's_charge_e": {"intrinsic": 1.29, "Bader": 2.11}, "dipole_moment_D": 3.02, "highest_filled_level_eV": -6.68, "orbital_gap_eV": 4.54, "zero_point_energy_kJ_per_mol": 217.9, "entropy_at_298_K_J_per_mol_K": 410, "strongest_harmonic_infrared_bands_[cm⁻¹,km/mol]": [[371, 133], [532, 58], [982, 121], [2976, 188], [3016, 78]], "atoms_Å": "Y 0.000 0.000 0.000; Cl 0.322 1.090 2.191; Cl -2.081 -0.144 -1.320; C 1.689 -1.600 -2.104; N 1.686 -0.912 -0.833; C 2.987 -0.932 -0.205; H 1.979 -2.654 -1.996; H 2.393 -1.141 -2.813; H 0.697 -1.577 -2.565; H 2.966 -0.409 0.756; H 3.748 -0.444 -0.830; H 3.332 -1.958 -0.015"}}, {"species": "YCl2", "name": "yttrium dichloride", "formula": "Cl2Y", "spin": "doublet", "⟨S²⟩_in_ωB97M-V": 0.75, "starts_relaxed": {"by the learned potential": 8, "by DFT, until clearly higher": 3}, "in_PBE0-D3(BJ)": {"bonds_to_the_centre": [{"ligand": "Cl", "count": 2, "distances_Å": {"Y–Cl": 2.416}, "bond_order": 1.0, "relaxed_force_constant_N_per_m": 193, "ligand's_intrinsic_charge_e": -0.42}], "angles_degrees": {"Cl–Y–Cl": [125]}, "centre's_charge_e": {"intrinsic": 0.84, "Bader": 1.48}, "centre's_intrinsic_spin_population": 1.0, "dipole_moment_D": 3.05, "highest_filled_level_eV": -5.04, "orbital_gap_eV": 2.55, "zero_point_energy_kJ_per_mol": 4.7, "entropy_at_298_K_J_per_mol_K": 309, "strongest_harmonic_infrared_bands_[cm⁻¹,km/mol]": [[350, 23], [376, 106]], "atoms_Å": "Y 0.000 0.000 0.000; Cl 2.415 -0.073 0.029; Cl -1.364 0.538 -1.920"}}, {"species": "NMe2", "name": "dimethylaminyl radical", "formula": "C2H6N", "smiles": "C[N]C", "spin": "doublet", "⟨S²⟩_in_ωB97M-V": 0.754}], "run_times": ["search over shapes, conformers and spins, with the learned potential OrbMol-v2, 3 runs (3 to 12 atoms): 11 to 44 s each on 4 vCPUs (AMD EPYC).", "PBE0-D3(BJ) relaxations and vibrations, in the DFT code (12 atoms): 149 s on 8 vCPUs (AMD EPYC).", "single points in four functionals, with PBE0's charges and bond orders, in the DFT code (12 atoms): 110 s on 8 vCPUs (AMD EPYC).", "PBE0-D3(BJ) relaxations and vibrations, in the DFT code, 2 runs (3 to 9 atoms): 16 to 136 s each on 4 vCPUs (AMD EPYC).", "single points in four functionals, with PBE0's charges and bond orders, in the DFT code, 2 runs (3 to 9 atoms): 31 to 52 s each on 4 vCPUs (AMD EPYC).", "PBE0 single points without and with spin–orbit coupling, in the DFT code, 3 runs (3 to 12 atoms): 18 to 23 s each on 4 vCPUs (AMD EPYC).", "CCSD(T) in a triple-zeta basis, and MP2 in a quadruple-zeta one, in the DFT code (12 atoms): 111 s on 16 vCPUs (AMD EPYC).", "CCSD(T) in a triple-zeta basis, and MP2 in a quadruple-zeta one, in the DFT code, 2 runs (3 to 9 atoms): 28 to 43 s each on 8 vCPUs (AMD EPYC).", "PBE0-D3(BJ) single points of the two unrelaxed fragments, in the DFT code (3 atoms): 14 s on 4 vCPUs (AMD EPYC)."]}